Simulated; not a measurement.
{"formula": "CH3Br", "space_group": "Cmc2_1", "property": "spin–orbit splittings at the band edges", "method": {"name": "r²SCAN with spin–orbit coupling", "program": "dft", "known_error": "In our tests on 11 semiconductors with no atom heavier than tellurium, r²SCAN's split-off energies were typically 5% under the measured ones (in Carrier and Wei, arXiv:cond-mat/0403409), while its gaps are usually too narrow, and its spin splittings have had only one test against measurement (Sakano et al., arXiv:1205.3005)."}, "notes": ["The bands, and so the gap, were made self-consistent with spin–orbit coupling, with no atom moved.", "Coordinates of k are in the reciprocal axes of the conventional cell.", "The remaining notes are on the crystal's structure and ground state.", "In a crystal of molecules, the gap in r²SCAN+rVV10 was typically 35 to 45% narrower than by G₀W₀ in our tests."], "caution": "Some of these results are doubtful; see the notes after them.", "values": {"r²SCAN_gap_without_the_coupling_eV": 5.03, "r²SCAN_gap_with_the_coupling_eV": 4.94, "valence_top_at": "near k = (0, 0.5, 0)", "conduction_bottom_at": "near k = (0, 0.36, 0)", "valence_spin_splitting_meV": 59, "conduction_spin_splitting_meV": 27}, "structure": {"cell": {"a": 6.455, "b": 5.179, "c": 7.584}, "sites": [["C", "4a", 0, 0.1141, 0], ["H", "4a", 0, 0.0712, 0.4333], ["H", "8b", 0.1397, 0.1416, 0.0775], ["Br", "4a", 0, 0.3806, 0.817]], "relaxed_in": "r²SCAN+rVV10", "starting_structure": "a calculated one from the Materials Project"}, "ground_state": {"method": "r²SCAN+rVV10", "program": "dft", "energy_above_hull_meV_per_atom": 44, "magnetic_order": "none"}, "notes_on_the_results": {"notes": ["Without the coupling, the valence edge at Γ has three levels within 396 meV. With it, the second pair of levels there lies 326 meV lower than the first, and the third 542 meV lower. The closest fit to one threefold level has a split-off energy of 274 meV. That doesn't count as a value, since levels so far apart may be unrelated, and fit by chance.", "Without the coupling, the conduction edge isn't a threefold level that lies clear of the other bands, so it gets no split-off energy.", "Spins at the valence edge: the band's two branches lie 59 meV apart, with their spins along [1 0 0]. The edge is a valley away from the k-points at which time reversal makes them meet, so it has no linear coefficient.", "Spins at the conduction edge: the band's two branches lie 27 meV apart, with their spins along [1 0 0]. The edge is a valley away from the k-points at which time reversal makes them meet, so it has no linear coefficient."]}, "run_times": {"this_property": ["r²SCAN single point, 2 runs (10 atoms): 4 s (96 k-points) and 13 s (294 k-points) on 4 vCPUs.", "r²SCAN single point with band energies, 3 runs (10 atoms, 96 k-points): from 4 s (bands at 29 k-points) to 14 s (bands at 99 k-points) on 4 vCPUs, summing to 23 s.", "r²SCAN+SOC single point with band energies (10 atoms, 96 k-points, with a search for the band edges over many further k-points): 11 s on 16 vCPUs (AMD EPYC).", "Together these used 5.6 vCPU-minutes."]}}